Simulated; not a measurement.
{"formula": "Fe2NiGe2", "space_group": "Pmma", "property": "magnetocrystalline anisotropy and orbital moments", "method": {"name": "r²SCAN with spin–orbit coupling, in the projected form, by second variation, summed by tetrahedra, without the spins' canting", "program": "dft", "known_error": "On 20 ferromagnetic metals in our tests, given their measured structures and orders, it had the measured easy direction for 16 and the anisotropy constant within a factor of two for 10, but another order can reverse its sign. r²SCAN has no unique form for spins that can tilt. On 60 random magnets with small cells, in the DFT code but with smearing, older PAW data and coarser k-meshes, the spin–orbit part in its multicollinear form, which we trust less, differed from the projected form's by a median of 21%, and had the other sign for 6."}, "notes": ["The anisotropy is for 0 K, and includes the dipolar energy. We haven't tested the orbital moments against measurements.", "The remaining notes are on the crystal's structure and ground state.", "r²SCAN puts the magnetic metals Cr, Fe and Co too low in energy beside many of their compounds, so one that has been made can seem unstable, most of all where that element is among its competing phases.", "r²SCAN can give a metal moments that are too large, or that the real one lacks, and can choose the wrong order."], "structure": {"cell": {"a": 4.951, "b": 3.947, "c": 6.74}, "sites": [["Fe", "2a", 0, 0, 0], ["Fe", "2e", 0.25, 0, 0.3239], ["Ni", "2d", 0, 0.5, 0.5], ["Ge", "2e", 0.25, 0, 0.6773], ["Ge", "2f", 0.25, 0.5, 0.1296]], "relaxed_in": "r²SCAN", "starting_structure": "a calculated one from the Open Quantum Materials Database"}, "values": {"anisotropy_constant_MJ_per_m3": 0.38, "anisotropy_energy_meV_per_magnetic_atom": 0.078, "easy_axis": "b", "hard_axis": "a", "direction_is_clear_of_the_k_point_error": true, "orbital_moments_μB": {"spins along b": {"Fe1": 0.054, "Fe2": 0.067, "Ge1": -0.003}, "spins along c": {"Fe1": 0.056, "Fe2": 0.043, "Ge1": 0.002}}}, "ground_state": {"method": "r²SCAN", "program": "dft", "energy_above_hull_meV_per_atom": 110, "magnetic_order": "antiferromagnetic"}, "notes_on_the_results": {"notes": ["In the calculated order, spins are parallel out to 3.43 Å, and opposed in all of the Fe1–Fe1 pairs at 3.95 Å and in all of the Fe2–Fe2 pairs at 3.95 Å. An element's sites are numbered as they come in the structure. The real crystal's pattern can be another.", "Spin–orbit coupling is added to the collinear state by second variation. In r²SCAN the spin moments within atomic spheres are Fe1 ±2.40, Fe2 ±2.31, Ge1 ±0.07 μB.", "The easiest direction is b. Spins along c cost 0.078 meV per magnetic atom more, and along a, the hardest, 0.092. The barrier between the first two is K = 0.378 MJ/m³, to within about 0.049 from the k-points and how they are summed.", "In meV per magnetic atom, the energy along c less that along b is made of +0.151 from spin–orbit coupling in second variation with smearing, +0.011 from removing the smearing and −0.084 from the dipolar fields between the atoms (without a sample's shape). Half the change in each element's spin–orbit energy is Fe +0.229, Ni −0.037, Ge −0.043. That splits what two elements cause together equally between them, and would add up to the first part if second order were exact.", "Orbital moments are means over a site's atoms, projected on orthogonalised (Löwdin) atomic orbitals, in second variation, and positive where parallel to the atom's spin.", "The dipolar part is summed over the spin density of the run without spin–orbit coupling. It leaves out each atom's field on itself, taking an atom to be all the points that lie nearest to it. With touching spheres as the atoms, it would be −0.083 meV per magnetic atom, in place of −0.084.", "In its projected form, r²SCAN sees the spin density only along the direction that is being tested, so a tilt of the spins away from that direction has no exchange field. Symmetry lets the spins cant when they lie along some of these directions. The projected form leaves out the energy of that canting, which can exceed the whole anisotropy, and reverse its sign.", "The finest k-mesh has 1,536 points. The directions' energies are summed on it by tetrahedra, which have no smearing but converge more slowly with the k-mesh. The density, the spin and orbital moments and the elements' shares have a Gaussian smearing of 0.1 eV. The PAW data and the cutoff, of 561 eV, are the defaults of the DFT code."]}, "run_times": {"this_property": ["r²SCAN single point (20 atoms, 192 k-points, spin-polarised): 34 s on 8 vCPUs (Intel Xeon).", "NumPy and SciPy, dipolar sum over the spin density: 9 s on 8 vCPUs (Intel Xeon).", "r²SCAN single point with force-theorem magnetic anisotropy, continued from the converged state (20 atoms, 192 k-points, 1,536-point k-mesh for the non-self-consistent bands, spin-polarised): 6.9 min on 8 vCPUs (Intel Xeon).", "Together these used 61 vCPU-minutes."]}}